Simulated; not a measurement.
{"formula": "CdGaPS", "space_group": "R3m", "property": "point defect", "of": {"defect": "C on P's site"}, "method": {"name": "DD-RSH-CAM supercell at one k-point, with the atoms held where r²SCAN left them after a search in PBEsol, and corrected for its size", "program": "VASP 6.6.1, with our DFT code for the band gap and the permittivities, and pydefect 0.10.1 for the correction", "known_error": "Four deep acceptors' levels were 0.4 to 1.2 eV deeper than measured."}, "notes": ["Charges from +1 to −1 were calculated, in a supercell of 48 atoms whose images lie 10.6 Å apart. There, at one mean-value k-point, away from Γ, VASP relaxed ten defect structures with PBEsol, and then, with r²SCAN, the best at each charge that the defect held. A relaxation stops, often at its first step in the second functional, once it is predicted to gain under 4 meV more in the first or 8 meV in the second, and that gain is counted. One that runs out of steps may have up to 50 meV left. The size correction (after Kumagai and Oba) uses a static permittivity of 10.5 to 10.6 by axis.", "Only the nearest neighbours are listed, so longer bonds may be left out.", "A shallow level's depth isn't the hybrid's own, since the model takes its mass and permittivity from the study in r²SCAN.", "The remaining notes are on the crystal's structure and ground state.", "The gap in r²SCAN is typically 20 to 30% too narrow, by our tests."], "caution": "Some of these results are doubtful; see the notes after them.", "structure": {"cell": {"a": 3.949, "c": 19.997}, "sites": [["Cd", "3a", 0, 0, 0], ["Ga", "3a", 0, 0, 0.4949], ["P", "3a", 0, 0, 0.1261], ["S", "3a", 0, 0, 0.6112]], "relaxed_in": "r²SCAN", "starting_structure": "a calculated one, made by putting other elements into a structure from the Materials Project or the Crystallography Open Database and relaxing it with the learned potential PET-OMat"}, "values": {"host_band_gap_eV": 2.37, "stable_charges": [0, -1], "transition_levels": [{"charges": "0/-1", "above_valence_band_eV": 0.06, "below_conduction_band_eV": 2.31, "kind": "shallow acceptor"}]}, "ground_state": {"method": "r²SCAN", "program": "our DFT code", "energy_above_hull_meV_per_atom": 39, "magnetic_order": "none"}, "notes_on_the_results": {"notes": ["VASP then ran DD-RSH-CAM on two of the defect's structures and on the perfect cell, with the atoms held. Those are the states that were stable in r²SCAN or might become so, and the hybrid hasn't tested any other charge. The valence-band top is the perfect cell's highest level, moved by r²SCAN's step from its k-point to the true top, and the gap of 2.4 eV is DD-RSH-CAM's by our DFT code. DD-RSH-CAM's share of exact exchange falls from 100% at short range to 13% at long range, which is the inverse of the crystal's electronic permittivity, and is half way between at 0.4 Å.", "As the Fermi level rises through the gap, the defect's charge goes from 0 to −1. (0/−1) is shallow: no deeper state of its hole was found, and a hydrogen-like model with a calculated band mass of 0.5 free-electron masses binds it by roughly 0.061 eV. No positive state was found to be stable in the gap.", "Counting from the valence-band top, the study from r²SCAN's energies, in HSE06's gap of 2.1 eV, has (0/−1) shallow, about 0.061 eV from the valence-band top by a hydrogen-like model.", "At a charge of −1, it has 3 Ga at 2.04 Å and 1 Cd at 2.24 Å, where P had 3 Ga at 2.39 Å and 1 Cd at 2.52 Å.", "In DD-RSH-CAM some of the charge is in a band at a charge of 0, so that state is left out.", "These further numbers aren't settled. A state at a charge of 0 isn't counted, since some of the charge is in a band. If it is counted, then by DD-RSH-CAM's own states, at 0 and −1, (0/−1) lies 0.27 eV above the valence-band top. The energy of so spread a hole depends on the cell. At its one k-point, the perfect crystal's highest filled level lies 0.24 eV below the valence-band top, and the hole gains up to 0.24 eV by exchange with itself."]}, "run_times": {"this_property": ["Our DFT code, r²SCAN DFPT permittivity and Born charges with their ground state (4 atoms, 196 k-points, 784-point k-mesh for the density and further k-points of its own for the field's response): 74 s on 4 vCPUs (AMD EPYC).", "Our DFT code, RPA@r²SCAN dielectric matrix at one q-point with its ground state (4 atoms, 4 k-points, 808 empty bands, 150 eV screening cutoff): 9 s on 4 vCPUs (AMD EPYC).", "Our DFT code, DD-RSH-CAM single point (4 atoms, 108 k-points): 15 s on 16 vCPUs (AMD EPYC).", "Our DFT code, r²SCAN single point (4 atoms, 108 k-points): 5 s on 4 vCPUs (AMD EPYC).", "Our DFT code, HSE06 single point (4 atoms, 108 k-points): 11 s on 16 vCPUs (AMD EPYC).", "Our DFT code, r²SCAN single point with band energies (4 atoms, 256 k-points, bands at 4 k-points): 8 s on 4 vCPUs (AMD EPYC).", "Our DFT code, r²SCAN DFPT Γ-point phonons, permittivity and Born charges with their ground state (4 atoms, 196 k-points, 784-point k-mesh for the density and further k-points of its own for the field's response): 95 s on 4 vCPUs (AMD EPYC).", "pydefect, finite-size charge corrections, 11 runs: 2 to 3 s each on 4 vCPUs, summing to 24 s.", "Its runs, timed or not, include those on the perfect crystal, and the semilocal search for the defect's structures."]}}